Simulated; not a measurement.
{"formula": "HgZnTe2", "space_group": "Pmc2_1", "property": "relaxed structure and formation energy", "method": {"name": "r²SCAN+rVV10", "program": "dft", "known_error": "On compounds with a large volume per atom in our tests, it missed measured formation enthalpies by 0.06 eV per atom and volumes by 1.7% on average. Its competing phases and elements may have used one too. Put on one zero, their energies agreed within 0.13 meV per atom in nine of ten, but about one magnetic run in fifty ended in another state."}, "notes": ["A learned potential took the relaxation's first steps, and DFT finished it. No distortion of lower symmetry was looked for, except any that an order of spins or orbitals brings, so the crystal may be unstable against one.", "The values with spin–orbit coupling rest on a further run, with no atom moved. All the others leave it out.", "The hull is built from a list of measured and predicted phases of these elements, in the same method. Most of those were relaxed by a learned potential and then loosely by DFT, which in a few left the potential's cell as it was.", "A label such as Te1 counts that element's sites, in the structure's order.", "The formation energy is relative to solid Hg, hcp Zn and trigonal Te.", "Its two gaps alone don't show whether spin–orbit coupling has inverted the bands.", "Without spin–orbit coupling, a narrow gap in r²SCAN+rVV10 of a compound of Sb, Te, Hg or Tl can be too wide as well as too narrow.", "With spin–orbit coupling a gap in r²SCAN+rVV10 is usually too narrow, unless the bands are inverted, so it needn't be nearer the real one than the gap without."], "caution": "Some of these results are doubtful; see the notes after them.", "structure": {"cell": {"a": 4.421, "b": 7.71, "c": 7.327}, "sites": [["Hg", "2a", 0, 0.1731, 0], ["Zn", "2b", 0.5, 0.3364, 0.4907], ["Te", "2a", 0, 0.1769, 0.3834], ["Te", "2b", 0.5, 0.3497, 0.8512]], "relaxed_in": "r²SCAN+rVV10", "before_relaxation": {"source": "a calculated one from the Alexandria database", "space_group": "Pmc2_1", "cell": {"a": 4.505, "b": 7.846, "c": 7.446}, "sites": [["Hg", "2a", 0, 0.1688, 0], ["Zn", "2b", 0.5, 0.3387, 0.4945], ["Te", "2a", 0, 0.1804, 0.385], ["Te", "2b", 0.5, 0.3478, 0.8552]]}}, "values": {"formation_energy_eV_per_atom": -0.335, "energy_above_hull_meV_per_atom": 13, "cohesive_energy_eV_per_atom": 2.19, "band_gap_eV": 0.55, "gap_is_direct": true, "least_direct_gap_eV": 0.55, "density_g_per_cm3": 6.93, "volume_Å3_per_atom": 31.22, "magnetic_order": "none", "formation_energy_with_spin_orbit_eV_per_atom": -0.339, "band_gap_with_spin_orbit_eV": 0.33, "least_direct_gap_with_spin_orbit_eV": 0.33, "dimensions_of_bonding": 3, "is_polar": true, "nearest_neighbours_Å": {"Zn–Te": 2.63, "Hg–Te": 2.81}, "neighbours": {"Hg": "4 Te (1 at 2.81, 2 at 2.82 and 1 at 2.83 Å) [HgTe₄ tetrahedron, angles 103 to 112°]", "Zn": "4 Te (1 at 2.63, 1 at 2.64 and 2 at 2.65 Å) [ZnTe₄ tetrahedron]", "Te1": "2 Zn at 2.65 Å and 2 Hg at 2.81 and 2.83 Å", "Te2": "2 Zn at 2.63 and 2.64 Å and 2 Hg at 2.82 Å"}, "lowest_mixture_of_other_formulas": [{"formula": "HgTe", "space_group": "F-43m", "share_of_atoms": 0.5, "formation_energy_eV_per_atom": -0.161, "structure_is_from": "the Materials Project"}, {"formula": "ZnTe", "space_group": "F-43m", "share_of_atoms": 0.5, "formation_energy_eV_per_atom": -0.534, "structure_is_from": "the Materials Project"}], "energy_above_that_mixture_meV_per_atom": 13}, "notes_on_the_results": {"notes": ["With a gap as narrow as this crystal's, r²SCAN+rVV10 can put the wrong valley lowest, as it does in Ge.", "Through its 4 Te, Hg shares corners with 4 Hg (Hg–Te–Hg 103 to 107°) and 8 Zn. Through its 4 Te, Zn shares corners with 8 Hg and 4 Zn (Zn–Te–Zn 113 to 115°).", "Another structure of this formula, one built by analogy in space group I-42d, lies 10 meV per atom below the crystal. That structure has a formation energy of −0.345 eV per atom and 31.2 Å³ per atom, and is listed with 8 atoms in its primitive cell. On its own mesh of k-points, that structure's gap is 0.6 eV in r²SCAN+rVV10 (a full calculation, which looks between those k-points, may find it up to 1 eV narrower, or closed).", "No moments survive from a start with parallel spins.", "The band gap is direct, at Γ."]}, "run_times": {"relaxation_and_ground_state": ["The learned potential PET-MAD, first guess at the structure, which DFT may not use (8 atoms): 13 s on 4 vCPUs (AMD EPYC).", "r²SCAN+rVV10 single point, 4 runs (8 atoms): from 13 s (54 k-points) to 22 s (192 k-points) on 4 vCPUs (AMD EPYC), summing to 77 s.", "r²SCAN+rVV10 relaxation (8 atoms, 72 k-points, 4 steps): 19 s on 4 vCPUs (AMD EPYC).", "r²SCAN+rVV10 single point with band energies (8 atoms, 90 k-points, bands at 120 k-points): 19 s on 16 vCPUs (AMD EPYC).", "r²SCAN+rVV10 single point with band energies (8 atoms, 90 k-points, bands at 4 k-points): 15 s on 4 vCPUs (AMD EPYC).", "r²SCAN+rVV10+SOC single point with band energies, 2 runs (8 atoms, 54 k-points): 15 s (bands at 12 k-points) and 19 s (with a search for the band edges over many further k-points) on 16 vCPUs (AMD EPYC).", "Together these used 22 vCPU-minutes."]}}